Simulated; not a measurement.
{"formula": "La2NiPt3P4", "space_group": "P-4m2", "property": "electric field gradients and quadrupole couplings", "method": {"name": "r²SCAN", "program": "our DFT code", "known_error": "In our tests on 74 crystals, 83 quadrupole couplings of various elements lay typically 10% from the measured ones, and within 25% four times in five, though small ones can be far off."}, "notes": ["The gradients are for atoms at rest. Vzz is the tensor's principal value of largest size. A coupling is the size of eQVzz/h, for the isotope's tabulated quadrupole moment Q (Stone, IAEA, INDC(NDS)-0833, 2021). A site's number counts its element's sites in the structure's order.", "Spin–orbit coupling is left out, which can move the gradients at and beside Pt. In our tests it moved some heavy elements' by next to nothing, and Bi's in Bi₂Se₃ by over half.", "The gradient at Ni is less sure than the known error says. In our repeats of gradients over 0.3 × 10²¹ V/m² that passed our other checks, our DFT code's and VASP's sizes differed by over a quarter at 17 of 48 sites of Ni and 12 of 44 of Ir, against 4% of all others."], "caution": "Some of these results are doubtful; see the notes after them.", "values": {"sites": {"La": {"Vzz_1e21_V_per_m2": 1.81, "asymmetry": 0.84, "Vzz_axis": "at right angles to c", "isotope": "139La", "quadrupole_coupling_size_MHz": 9.03, "highest_NQR_line_MHz": 1.79}, "Ni": {"Vzz_1e21_V_per_m2": 0.51, "asymmetry": 0.0, "isotope": "61Ni", "quadrupole_coupling_size_MHz": 1.99, "highest_NQR_line_MHz": 0.997}, "Pt1": {"Vzz_1e21_V_per_m2": null}, "Pt2": {"Vzz_1e21_V_per_m2": null}, "P1": {"Vzz_1e21_V_per_m2": -3.09, "asymmetry": 0.0}, "P2": {"Vzz_1e21_V_per_m2": -3.16, "asymmetry": 0.0}, "P3": {"Vzz_1e21_V_per_m2": -2.17, "asymmetry": 0.4}}}, "structure": {"cell": {"a": 4.3, "c": 9.474}, "sites": [["La", "2g", 0, 0.5, 0.2483], ["Ni", "1a", 0, 0, 0], ["Pt", "1b", 0.5, 0.5, 0], ["Pt", "2g", 0, 0.5, 0.6144], ["P", "1c", 0.5, 0.5, 0.5], ["P", "1d", 0, 0, 0.5], ["P", "2g", 0, 0.5, 0.8746]], "relaxed_in": "r²SCAN", "starting_structure": "a calculated one from the Alexandria database"}, "ground_state": {"method": "r²SCAN", "program": "our DFT code", "energy_above_hull_meV_per_atom": 95, "magnetic_order": "none"}, "notes_on_the_results": {"notes": ["In 10²¹ V/m², Vzz comes out as −4.85 (asymmetry 0.00) at Pt1 and −4.19 (asymmetry 0.49) at Pt2. That isn't given as a value, since it's what is left of large parts that cancel, on which our codes have disagreed.", "At Ni, P1, P2 and P3, a coarser mesh of k-points may change the gradient by up to a quarter, or by 0.04 × 10²¹ V/m² where it is small.", "Where the asymmetry is near 1, Vzz's sign and axis say little."]}, "run_times": {"this_property": ["Our DFT code, r²SCAN single point with electric field gradients, 2 runs (10 atoms): 18 s (1,152 k-points) and 25 s (2,250 k-points) on 16 vCPUs (AMD EPYC)."]}}